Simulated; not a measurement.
{"title": "On bare MgO(100), Hacnac hands one acnac to one Mg atom, while the rest of it bonds to an O atom", "sort": "barrier of a ligand's transfer to an oxide", "process": "A model of a step in thermal atomic layer etching. Materials and reagents are varied systematically, so this pair needn't be a known or workable etch.", "equation": "O* + Hacnac → O–H* + acnac*", "notation": "A star marks what is bound to the surface. Each gas is the one written molecule, though some would condense or form dimers, as those of Al and Ga do strongly. acnac is 4-iminopent-2-en-2-olate.", "surface": "bare MgO(100). The reacting atom is one of the top Mg atoms, chosen for its low coordination. It starts with 5 O as neighbours. Only paths that hand the ligand to that atom were searched.", "series": [{"series": "On oxides, Hacnac hands one acnac to a metal atom, while the rest of it bonds to an O atom", "what_changes": "the surface", "here": "bare MgO(100)"}, {"series": "On the (100) face of a rock-salt oxide, Hacnac hands one acnac to a metal atom, while the rest of it bonds to an O atom", "what_changes": "the compound", "here": "MgO"}, {"series": "On bare MgO(100), HL hands one L to one Mg atom, while the rest of it bonds to an O atom", "what_changes": "the ligand L", "here": "acnac"}], "method": {"slab": "The slab was cut from the bulk crystal, with 3 planes, of which the lowest is held. Its back is bare and relaxed. For this record DFT relaxed all but the 32 held atoms of the slab's 96 (Mg₄₈O₄₈), in a periodic cell of 11.87 by 11.87 Å at 90° (1.41 nm²) that is 22.5 Å high.", "dft": "Plane-wave PAW DFT, with a cutoff of 540 eV (around which the plane waves fade out), the Γ point alone, Gaussian smearing of 0.02 eV and a dipole correction. Each gas is one molecule in a box, at the same cutoff. Structures were converged on r²SCAN+rVV10's own forces, to 0.03 eV/Å unless a doubt says otherwise, by our optimiser, in which a learned potential only chooses the next point. Each energy is then a single point with a search for lower electronic states, magnetic ones included. The values in HSE06-D3(BJ), rev-vdW-DF2, RPBE and ωB97M-V are such single points on r²SCAN+rVV10's structures, and not those methods' own minima or saddles. RPBE has no dispersion term, so can put a state that dispersion binds, as it does a large adsorbed molecule, far too high.", "search": "Paths were searched with the potential PET-MAD (PET-MAD-S 1.6, learned from r²SCAN without spin), with D3(BJ) added. From 16 choices of reacting atoms it relaxed 224 poses with the bonds half made, tried to climb from 32 of them to saddles, and drove the bonds from 20 other starts, and found 50 paths, repeats included. The choices were of these sorts: H goes to a bridging O of the same Mg atom; H goes to a bridging O that isn't bonded to that Mg atom. 7 of the lowest paths were then tried in DFT. The record gives one that runs downhill from the gas if there is one, and otherwise the lowest, preferring those without side reactions. Each saddle has a negative curvature in DFT, and was followed down on both sides. A lower path, or another reaction altogether, may exist. Any barrier between the gas and the path's start wasn't searched for in DFT.", "zero_point_terms": "They are harmonic, from the vibrations of 14 atoms at and around the reacting bonds, with all the others held. None is given for a value whose free molecule isn't wholly among those atoms.", "warnings": "The optimiser's points go through the program's interface for dynamics, which can warn of a trajectory's energy whenever the search jumps to an unrelated structure. A real change of electronic state at a given structure shows against its single point, and is then listed as a doubt."}, "known_errors": ["This sort of step hasn't been checked against measurements on surfaces.", "A search with twice the effort and another seed led DFT to a highest saddle or a product over 0.1 eV lower in 8 of 28 repeated cases (by up to 1.19 eV), and to another sort of outcome in 3. On bare oxides alone, it found a lower one in 4 of 7. A finer k-mesh changed 14 cases' energies by 0.003 eV on average (0.4% of their mean size), and by at most 0.01.", "Molecules and crystals passed our check of the changes between like cases, against measured or tabulated enthalpies, which include the vibrations that these energies lack. r²SCAN+rVV10's mean errors, with their shares of the enthalpies' mean size, were 0.17 eV (5%) for 19 sublimations of halides, 0.10 eV (9%) for 13 gaseous dimers and adducts, 0.31 eV (33%) for 9 gas reactions that each exchange two to four F for Cl (half of it from InF₃ alone) and 0.33 eV (35%) for 4 reactions that form gaseous acetylacetonates. In the first two groups its values mostly lie above the enthalpies. On r²SCAN+rVV10's structures the four shares were 4, 8, 50 and 52% in HSE06-D3(BJ); 11, 10, 39 and 46% in rev-vdW-DF2; 43, 42, 41 and 53% in RPBE; 4, 5, 35 and 24% in ωB97M-V.", "Energies are electronic ones, extrapolated to no smearing, with no zero-point, thermal or entropy terms and no spin–orbit coupling. They hold for this slab and coverage, and the slab's size wasn't varied for this case."], "reacting_bonds": {"site_and_mechanism": "H goes to a bridging O of the same Mg atom", "bonds_to_form": ["N104–Mg74", "H97–O90"], "bonds_to_break": ["H97–N104"], "bonds_free_to_break_or_stay": ["O90–Mg74"]}, "outcome": "One saddle was found on the path.", "values": [{"quantity": "barrier", "definition": "The energy of the saddle less that of the path's start.", "eV": {"r²SCAN+rVV10": 0.36, "HSE06-D3(BJ)": 0.35, "rev-vdW-DF2": 0.37, "RPBE": 0.4, "ωB97M-V": 0.49}, "agreement": "The slab's 4 methods with dispersion span 0.14 eV, or 39% of r²SCAN+rVV10's value.", "zero_point_term_to_add_eV": {"r²SCAN+rVV10": -0.12}}, {"quantity": "saddle's energy from the gas", "definition": "The energy of the saddle less that of the reactants apart. It's negative where the saddle lies below the gas's level.", "eV": {"r²SCAN+rVV10": -0.79, "HSE06-D3(BJ)": -0.94, "rev-vdW-DF2": -0.56, "RPBE": 0.46, "ωB97M-V": -0.67}, "agreement": "The slab's 4 methods with dispersion agree on the sign, and span 0.38 eV, or 48% of r²SCAN+rVV10's value. RPBE, without dispersion, has the opposite sign to r²SCAN+rVV10."}, {"quantity": "reverse barrier", "definition": "The energy of the saddle less that of the path's end.", "eV": {"r²SCAN+rVV10": 0.1, "HSE06-D3(BJ)": 0.13, "rev-vdW-DF2": 0.07, "RPBE": 0.12, "ωB97M-V": 0.19}, "agreement": "The slab's 4 methods with dispersion span 0.12 eV.", "zero_point_term_to_add_eV": {"r²SCAN+rVV10": -0.11}}, {"quantity": "largest rise", "definition": "Each method's own largest rise from one state to a later one, between the reactants and the products, among the states that it calculated. In r²SCAN+rVV10 it's from the path's start to the saddle.", "eV": {"r²SCAN+rVV10": 0.36, "HSE06-D3(BJ)": 0.35, "rev-vdW-DF2": 0.37, "RPBE": 0.46, "ωB97M-V": 0.49}, "agreement": "The slab's 4 methods with dispersion span 0.14 eV, or 39% of r²SCAN+rVV10's value.", "zero_point_term_to_add_eV": {"r²SCAN+rVV10": -0.12}}, {"quantity": "adsorption energy", "definition": "The energy of the path's start less that of the reactants apart. It's negative where the gas binds, before it reacts. Only places near the reacting sites were searched.", "eV": {"r²SCAN+rVV10": -1.15, "HSE06-D3(BJ)": -1.29, "rev-vdW-DF2": -0.93, "RPBE": 0.07, "ωB97M-V": -1.16}, "agreement": "The slab's 4 methods with dispersion agree on the sign, and span 0.36 eV, or 31% of r²SCAN+rVV10's value. RPBE, without dispersion, has the opposite sign to r²SCAN+rVV10."}, {"quantity": "reaction energy", "definition": "The energy of the path's end less that of the reactants apart. It's negative where the step releases energy. The product is the minimum in which this path ends, and may not be the lowest.", "eV": {"r²SCAN+rVV10": -0.88, "HSE06-D3(BJ)": -1.07, "rev-vdW-DF2": -0.63, "RPBE": 0.35, "ωB97M-V": -0.85}, "agreement": "The slab's 4 methods with dispersion agree on the sign, and span 0.44 eV, or 50% of r²SCAN+rVV10's value. RPBE, without dispersion, has the opposite sign to r²SCAN+rVV10."}, {"quantity": "reaction energy once the surface has settled", "definition": "The same equation's energy, with the surface after in the lowest form that a separate search found for the ligand on that atom. It was relaxed by DFT, at a cutoff of 570 eV throughout, and no path to it was calculated. This record's doubts don't cover that form. The surface's own O may have changed sites or bonds in it.", "eV": {"r²SCAN+rVV10": -1.0, "rev-vdW-DF2": -0.72, "RPBE": 0.16, "HSE06-D3(BJ)": -1.16, "ωB97M-V": -1.01}, "agreement": "The slab's 4 methods with dispersion agree on the sign, and span 0.44 eV, or 44% of r²SCAN+rVV10's value. RPBE, without dispersion, has the opposite sign to r²SCAN+rVV10."}], "rate_constants": {"about": "log₁₀ of rates in s⁻¹ over one saddle at one site, by harmonic transition-state theory. Each takes its method's energies, and r²SCAN+rVV10's quantum vibrations of the atoms that the zero-point terms cover, with those under 50 cm⁻¹ raised to that. The spread is that of the methods with dispersion. It isn't the whole error, since tunnelling, other paths, anharmonic motion and the other atoms' entropy are left out. None is given where a barrier is too low for the theory, or from a molecule that the method binds by under 3kT. They haven't been checked against measurements, and aren't rates of growth or etching.", "tables": [{"of": "From the path's start over the saddle. The molecule can desorb instead, so this doesn't rank gases by how readily they react.", "rates": [{"celsius": 150, "log10_per_second": {"r²SCAN+rVV10": 9.9, "HSE06-D3(BJ)": 10.0, "rev-vdW-DF2": 9.8, "RPBE": null, "ωB97M-V": 8.4}, "spread_in_decades": 1.6}, {"celsius": 250, "log10_per_second": {"r²SCAN+rVV10": 10.5, "HSE06-D3(BJ)": 10.6, "rev-vdW-DF2": 10.4, "RPBE": null, "ωB97M-V": 9.2}, "spread_in_decades": 1.4}, {"celsius": 350, "log10_per_second": {"r²SCAN+rVV10": 10.8, "HSE06-D3(BJ)": 10.9, "rev-vdW-DF2": 10.8, "RPBE": null, "ωB97M-V": 9.8}, "spread_in_decades": 1.1}]}, {"of": "Backwards from the path's end over the saddle.", "rates": [{"celsius": 150, "log10_per_second": {"r²SCAN+rVV10": null, "HSE06-D3(BJ)": null, "rev-vdW-DF2": null, "RPBE": null, "ωB97M-V": 11.9}}, {"celsius": 250, "log10_per_second": {"r²SCAN+rVV10": null, "HSE06-D3(BJ)": null, "rev-vdW-DF2": null, "RPBE": null, "ωB97M-V": 12.1}}]}]}, "notes": ["The ligand lands beside the reacting atom, on Mg78, and not Mg74."], "states": {"about": "All of these are r²SCAN+rVV10's, unless a key names another method. An atom's number is its place in the cell, and a bonded neighbour is any atom within about 1.3 times the sum of the covalent radii, which at a saddle can be a mere contact. Energies count from the surface before the step, with any arriving gas far away. An imaginary wavenumber is from DFT's curvature along a direction that the optimiser's model gave, so its size is a lower limit. Stiff vibrations are the harmonic ones above 1300 cm⁻¹, of the atoms around the reacting bonds alone. A slab's gap and edges are those of the whole thin slab at its k-points, surface states and underside included, so they aren't the material's own. Where a molecule has no bound empty level, its LUMO is a state of its box. The dipole is the whole cell's, and is positive where its positive end is on top.", "in_order": [{"state": "the surface before the step", "is": "a minimum", "lengths_Å": {"O90–Mg74": 2.1}, "bonded_neighbours_Å": {"Mg74": "O58 2.08, O90 2.10, O89 2.10, O85 2.10, O86 2.10", "O90": "Mg79 2.10, Mg74 2.10, Mg78 2.10, Mg75 2.10, Mg42 2.12"}, "bader_charges_e": {"Mg74": 1.74, "O90": -1.74}, "gap_eV": {"r²SCAN+rVV10": 4.09, "HSE06-D3(BJ)": 4.89}, "band_edges_from_the_vacuum_eV": {"r²SCAN+rVV10": {"highest_filled": -5.45, "lowest_empty": -1.36}, "HSE06-D3(BJ)": {"highest_filled": -6.1, "lowest_empty": -1.22}}, "dipole_e_Å": 0.0}, {"state": "the arriving gas", "is": "a molecule of C₅H₉NO", "lengths_Å": {"H97–N104": 1.02}, "stiff_vibrations_per_cm": [1371, 1424, 1586, 3351, 3684], "bonded_neighbours_Å": {"H97": "N104 1.02", "N104": "H112 1.00, H97 1.02, C102 1.34"}, "bader_charges_e": {"H97": 0.51, "N104": -1.27}, "homo_lumo_gap_eV": {"r²SCAN+rVV10": 3.9, "HSE06-D3(BJ)": 4.72}}, {"state": "the path's start", "is": "a minimum", "energy_eV": -1.15, "lengths_Å": {"N104–Mg74": 3.55, "H97–O90": 2.35, "H97–N104": 1.01, "O90–Mg74": 2.12}, "stiff_vibrations_per_cm": [1337, 1434, 1606, 3342, 3533], "bonded_neighbours_Å": {"Mg74": "O58 2.06, O89 2.08, O85 2.09, O86 2.09, O90 2.12", "O90": "Mg75 2.10, Mg79 2.11, Mg74 2.12, Mg78 2.13, Mg42 2.16", "H97": "N104 1.01", "N104": "H97 1.01, H112 1.02, C102 1.34, Mg78 2.49"}, "bader_charges_e": {"Mg74": 1.74, "O90": -1.73, "H97": 0.44, "N104": -1.34, "sum over the atoms from the gas": -0.08}, "gap_eV": {"r²SCAN+rVV10": 2.96, "HSE06-D3(BJ)": 4.0}, "dipole_e_Å": 0.38, "other_bonds_since_the_reactants": "Mg77–O98 and Mg78–N104 formed"}, {"state": "the saddle", "is": "a saddle", "energy_eV": -0.79, "lengths_Å": {"N104–Mg74": 3.17, "H97–O90": 1.22, "H97–N104": 1.32, "O90–Mg74": 2.19}, "angles_deg": {"H97–N104–Mg74": 48, "O90–Mg74–N104": 52, "N104–H97–O90": 160, "Mg74–O90–H97": 89}, "imaginary_wavenumber_per_cm": 970, "stiff_vibrations_per_cm": [1410, 1426, 1470, 1598, 3362], "bonded_neighbours_Å": {"Mg74": "O85 2.04, O58 2.06, O89 2.06, O86 2.09, O90 2.19", "O90": "H97 1.22, Mg75 2.12, Mg79 2.15, Mg74 2.19, Mg78 2.26, Mg42 2.31", "H97": "O90 1.22, N104 1.32, Mg78 2.13", "N104": "H112 1.02, H97 1.32, C102 1.33, Mg78 2.34"}, "bader_charges_e": {"Mg74": 1.74, "O90": -1.62, "H97": 0.56, "N104": -1.39, "sum over the atoms from the gas": -0.22}, "gap_eV": {"r²SCAN+rVV10": 3.6, "HSE06-D3(BJ)": 4.41}, "dipole_e_Å": -0.05, "other_bonds_since_the_reactants": "Mg77–O98, Mg78–H97 and Mg78–N104 formed"}, {"state": "the path's end", "is": "a minimum", "energy_eV": -0.88, "lengths_Å": {"N104–Mg74": 3.35, "H97–O90": 1.02, "H97–N104": 1.72, "O90–Mg74": 2.22}, "stiff_vibrations_per_cm": [1417, 1484, 2770, 3373], "bonded_neighbours_Å": {"Mg74": "O85 2.02, O89 2.05, O58 2.06, O86 2.09, O90 2.22", "O90": "H97 1.02, Mg75 2.11, Mg79 2.19, Mg74 2.22, Mg78 2.32, Mg42 2.35", "H97": "O90 1.02, Mg78 2.17", "N104": "H112 1.02, C102 1.32, Mg78 2.24"}, "bader_charges_e": {"Mg74": 1.74, "O90": -1.58, "H97": 0.6, "N104": -1.39, "sum over the atoms from the gas": -0.28}, "gap_eV": {"r²SCAN+rVV10": 3.51, "HSE06-D3(BJ)": 4.04}, "dipole_e_Å": -0.23, "other_bonds_since_the_reactants": "Mg77–O98, Mg78–H97 and Mg78–N104 formed"}]}, "structures": {"about": "Positions in Å of the reacting groups and the atoms that hold them, with the vacuum along +z. The minima and saddles are r²SCAN+rVV10's. The slab is periodic in its plane, so two bonded atoms may be printed a cell apart.", "the path's start": "Mg42 7.40 4.44 8.12; O58 5.91 2.96 8.12; Mg74 5.90 2.95 10.18; Mg75 5.91 5.93 10.19; Mg77 8.88 -0.02 10.36; Mg78 8.90 2.95 10.20; Mg79 8.88 5.94 10.18; O85 4.42 1.48 10.24; O86 4.43 4.44 10.24; O89 7.37 1.49 10.24; O90 7.39 4.45 10.28; H97 7.95 3.69 12.43; O98 8.93 0.20 12.50; C99 9.94 0.42 13.22; C100 10.82 -0.74 13.57; C101 10.28 1.72 13.69; C102 9.57 2.86 13.39; C103 10.05 4.21 13.80; N104 8.45 2.84 12.65; H105 11.02 -1.31 12.66; H106 11.75 -0.45 14.06; H107 10.26 -1.41 14.24; H108 11.18 1.83 14.29; H109 10.32 4.78 12.90; H110 9.26 4.76 14.32; H111 10.92 4.14 14.45; H112 8.07 1.94 12.34", "the saddle": "Mg42 7.40 4.44 8.09; O58 5.92 2.98 8.12; Mg74 5.86 2.92 10.18; Mg75 5.88 5.96 10.22; Mg77 8.88 -0.01 10.43; Mg78 8.96 2.88 10.21; Mg79 8.91 5.97 10.20; O85 4.41 1.47 10.23; O86 4.43 4.44 10.24; O89 7.35 1.50 10.18; O90 7.37 4.48 10.40; H97 7.67 3.99 11.48; O98 8.85 0.44 12.47; C99 9.73 0.83 13.29; C100 10.69 -0.21 13.82; C101 9.88 2.17 13.72; C102 9.15 3.26 13.21; C103 9.59 4.65 13.55; N104 8.13 3.14 12.38; H105 11.04 -0.82 12.99; H106 11.53 0.22 14.36; H107 10.14 -0.88 14.49; H108 10.67 2.39 14.42; H109 10.16 5.04 12.71; H110 8.72 5.30 13.71; H111 10.22 4.68 14.44; H112 7.88 2.16 12.22", "the path's end": "Mg42 7.40 4.43 8.07; O58 5.92 2.98 8.13; Mg74 5.84 2.89 10.18; Mg75 5.85 5.99 10.21; Mg77 8.88 -0.02 10.43; Mg78 8.98 2.86 10.27; Mg79 8.94 5.99 10.19; O85 4.41 1.47 10.23; O86 4.43 4.44 10.24; O89 7.35 1.50 10.19; O90 7.35 4.51 10.42; H97 7.60 4.17 11.34; O98 8.87 0.26 12.46; C99 9.75 0.58 13.32; C100 10.59 -0.55 13.87; C101 9.99 1.89 13.77; C102 9.35 3.04 13.26; C103 9.91 4.38 13.63; N104 8.34 3.03 12.42; H105 11.07 -1.07 13.03; H106 11.35 -0.21 14.57; H107 9.94 -1.28 14.36; H108 10.78 2.03 14.50; H109 10.44 4.79 12.77; H110 9.10 5.07 13.88; H111 10.60 4.33 14.47; H112 8.01 2.07 12.30"}, "run_times": ["search for a molecule's low forms with the learned potential OrbMol-v2 (16 atoms): 68 s on 8 vCPUs (Intel Xeon).", "search for the step's paths with the learned potential PET-MAD and D3(BJ) (112 atoms): 4,131 s on 16 vCPUs (AMD EPYC).", "r²SCAN+rVV10 relaxation, with the learned potential PET-MAD choosing the steps, 9 runs (96 to 112 atoms): 31 to 133 s each on 16 vCPUs (AMD EPYC, Intel Xeon).", "r²SCAN+rVV10 single point, with a search for lower electronic states, 12 runs (96 to 112 atoms): 44 to 185 s each on 16 vCPUs (AMD EPYC, Intel Xeon).", "r²SCAN+rVV10 relaxation of a molecule in the DFT code, with the learned potential PET-MAD choosing the steps (16 atoms): 58 s on 8 vCPUs (AMD EPYC).", "r²SCAN+rVV10 single point of a molecule in the DFT code, with a search for lower electronic states, 2 runs (16 atoms): 53 to 67 s each on 8 vCPUs (AMD EPYC).", "r²SCAN+rVV10 search for saddles and their ends in the DFT code, with the learned potential PET-MAD choosing the steps (112 atoms): 1,179 s on 16 vCPUs (AMD EPYC).", "rev-vdW-DF2 single point of a molecule in the DFT code, with a search for lower electronic states, 2 runs (16 atoms): 33 to 46 s each on 8 vCPUs (AMD EPYC).", "RPBE single point of a molecule in the DFT code, with a search for lower electronic states, 2 runs (16 atoms): 18 to 22 s each on 8 vCPUs (AMD EPYC, Intel Xeon).", "HSE06-D3(BJ) single point of a molecule in the DFT code, with a search for lower electronic states (16 atoms): 154 s on 8 vCPUs (Intel Xeon).", "ωB97M-V single point of a molecule in the DFT code, with a search for lower electronic states (16 atoms): 369 s on 8 vCPUs (Intel Xeon).", "rev-vdW-DF2 single point, with a search for lower electronic states, 3 runs (96 to 112 atoms): 24 to 77 s each on 16 vCPUs (AMD EPYC, Intel Xeon).", "RPBE single point, with a search for lower electronic states, 3 runs (96 to 112 atoms): 19 to 43 s each on 16 vCPUs (AMD EPYC).", "HSE06-D3(BJ) single point, with a search for lower electronic states, 2 runs (96 to 112 atoms): 195 to 253 s each on 16 vCPUs (AMD EPYC).", "ωB97M-V single point, with a search for lower electronic states, 2 runs (96 to 112 atoms): 357 to 998 s each on 16 vCPUs (AMD EPYC, Intel Xeon).", "rev-vdW-DF2 single points on 3 structures in the DFT code, with a search for lower electronic states (112 atoms): 156 s on 16 vCPUs (Intel Xeon).", "RPBE single points on 3 structures in the DFT code, with a search for lower electronic states (112 atoms): 72 s on 16 vCPUs (AMD EPYC).", "HSE06-D3(BJ) single points on 3 structures in the DFT code, with a search for lower electronic states (112 atoms): 40 s on one H100.", "ωB97M-V single points on 3 structures in the DFT code, with a search for lower electronic states (112 atoms): 72 s on one H100.", "r²SCAN+rVV10 force constants by finite differences in the DFT code, 4 runs (96 to 112 atoms): 522 to 919 s each on 16 vCPUs (AMD EPYC, Intel Xeon).", "r²SCAN+rVV10 force constants by finite differences in the DFT code (16 atoms): 147 s on 8 vCPUs (AMD EPYC).", "search for low forms with the learned potential PET-MAD and D3(BJ), 4 runs (97 to 112 atoms): 1,688 to 2,120 s each on 16 vCPUs (AMD EPYC, Intel Xeon).", "search for low forms with the learned potential PET-MAD and D3(BJ) (96 atoms): 1,757 s on 32 vCPUs (AMD EPYC).", "HSE06-D3(BJ) single point, with a search for lower electronic states (96 atoms): 13 s on one H100.", "ωB97M-V single point, with a search for lower electronic states (96 atoms): 21 s on one H200.", "r²SCAN+rVV10 relaxation of a molecule in the DFT code, with the learned potential OrbMol-v2 choosing the steps (16 atoms): 30 s on 16 vCPUs (AMD EPYC).", "HSE06-D3(BJ) single point of a molecule in the DFT code, with a search for lower electronic states (16 atoms): 19 s on one H200.", "ωB97M-V single point of a molecule in the DFT code, with a search for lower electronic states (16 atoms): 20 s on one H200."]}